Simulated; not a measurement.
{"formula": "Ta6VW5", "space_group": "Immm", "property": "Bader charges", "method": {"name": "r²SCAN, with Bader's analysis of the density", "program": "our DFT code", "known_error": "In our tests on over 100 crystals, our DFT code's and VASP's mean charges of an element differed by 0.01 e in the median, and by about 0.3 e at most, in perchlorates, where our DFT code's match a calculation with all the electrons."}, "notes": ["Sites are numbered by element in the order of the structure's list, and are given only where an element's atoms differ by 0.05 e or more.", "A Bader charge is not an oxidation state: in a salt it's usually smaller, and in an alloy it also counts how the atoms share the space.", "Our own script averages the atoms' charges, and gives any maximum of the density on a bond between two like atoms of a non-metal or metalloid to those atoms.", "Electrons between the atoms, as in an electride, count as an atom's unless the density has a maximum there.", "The values leave out spin–orbit coupling.", "The remaining notes are on the crystal's structure and ground state.", "r²SCAN can give a metal moments that are too large, or that the real one lacks, and can choose the wrong order."], "structure": {"cell": {"a": 4.559, "b": 6.438, "c": 13.674}, "sites": [["Ta", "4g", 0, 0.2511, 0], ["Ta", "8l", 0, 0.2496, 0.3332], ["V", "2b", 0, 0.5, 0.5], ["W", "2c", 0.5, 0.5, 0], ["W", "4i", 0, 0, 0.1643], ["W", "4j", 0.5, 0, 0.3331]], "relaxed_in": "r²SCAN", "starting_structure": "a calculated one from the Alexandria database"}, "values": {"mean_charges_e": {"Ta": 0.6, "V": 0.55, "W": -0.83}, "charges_of_unlike_sites_e": {"Ta1": 0.55, "Ta2": 0.62, "W1": -0.91, "W2": -0.92, "W3": -0.69}, "mean_basin_volumes_Å3": {"Ta": 15.3, "V": 12.0, "W": 19.4}}, "ground_state": {"method": "r²SCAN", "program": "our DFT code", "energy_above_hull_meV_per_atom": 21, "magnetic_order": "antiferromagnetic"}, "run_times": {"this_property": ["Our DFT code, r²SCAN single point with Bader charges (24 atoms, 256 k-points, spin-polarised): 9.1 min on 16 vCPUs (AMD EPYC)."]}}